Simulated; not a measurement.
{"formula": "Ce2Pt7Si4", "space_group": "Pnma", "property": "magnetic ground state among collinear orders", "method": {"name": "r²SCAN", "program": "dft", "known_error": "On compounds of Ce, Yb and the actinides in our tests, it told rightly whether a magnet has a net moment or is an antiferromagnet in 29 of 41, and gave moments to 30 of 43 that have no magnetic order. Its competing phases and elements may have used any of our builds. Put on one zero, their energies agreed within 0.13 meV per atom in nine of ten, but about one magnetic run in fifty ended in another state."}, "notes": ["The moments are spins alone, and a site's is that within a sphere whose radius is about 0.4 of its atom's shortest bond.", "A label such as Ce1 counts that element's sites, in the structure's order.", "The values with spin–orbit coupling rest on a further run, with no atom moved and the spins started along c. All the others leave it out. A small change in Ce's spin doesn't show that the coupling matters little.", "r²SCAN leaves the 4f electron of trivalent Ce at the Fermi level, which can make an insulator a metal. A partly filled 4f shell has several states in r²SCAN, and a calculation can end in one that is up to 0.1 eV per atom above the lowest.", "r²SCAN can give a metal moments that are too large, or that the real one lacks, and can choose the wrong order.", "The moment on Ce is the spin alone, without the orbital moment, which opposes the spin and is usually larger."], "caution": "Some of these results are doubtful; see the notes after them.", "structure": {"cell": {"a": 19.7, "b": 4.045, "c": 11.272}, "sites": [["Ce", "4c", 0.0294, 0.25, 0.2445], ["Ce", "4c", 0.2186, 0.25, 0.0207], ["Pt", "4c", 0.0333, 0.25, 0.566], ["Pt", "4c", 0.0412, 0.25, 0.9485], ["Pt", "4c", 0.1577, 0.25, 0.4408], ["Pt", "4c", 0.2149, 0.25, 0.6965], ["Pt", "4c", 0.3521, 0.25, 0.7387], ["Pt", "4c", 0.3645, 0.25, 0.3689], ["Pt", "4c", 0.3714, 0.25, 0.1202], ["Si", "4c", 0.0955, 0.25, 0.7517], ["Si", "4c", 0.2451, 0.25, 0.2998], ["Si", "4c", 0.4136, 0.25, 0.9254], ["Si", "4c", 0.415, 0.25, 0.5591]], "relaxed_in": "r²SCAN", "starting_structure": "a calculated one from the Materials Project"}, "values": {"magnetic_order": "antiferromagnetic", "kind_of_order_is_decided_in_this_method": false, "net_moment_μB_per_formula_unit": 0.0, "site_moments_μB": {"Ce1": [0.81, -0.81], "Ce2": [0.89, -0.89]}, "with_spin_orbit": {"sizes_of_spin_moments_μB": {"Ce": 0.82}}, "without_it_on_the_same_k_points": {"sizes_of_spin_moments_μB": {"Ce": 0.86}}, "list_of_orders": [{"order": "spins opposed in all of the Ce1–Ce1 pairs at 4.05 Å, all of the Ce1–Ce2 pairs at 4.50 Å, half of the Ce1–Ce1 pairs at 5.99 Å and none of the Ce1–Ce2 pairs at 6.67 Å", "energy_meV_per_magnetic_atom": -10.0}, {"order": "spins opposed in all of the Ce1–Ce1 pairs at 4.05 Å, all of the Ce1–Ce2 pairs at 4.50 Å, half of the Ce1–Ce1 pairs at 5.99 Å and all of the Ce1–Ce2 pairs at 6.67 Å", "energy_meV_per_magnetic_atom": -9.9}, {"order": "the ground state's order (spins opposed in none of the Ce1–Ce1 pairs at 4.05 Å, all of the Ce1–Ce2 pairs at 4.50 Å, all of the Ce1–Ce1 pairs at 5.99 Å and all of the Ce1–Ce2 pairs at 6.67 Å)", "energy_meV_per_magnetic_atom": -9.3}, {"order": "parallel spins", "energy_meV_per_magnetic_atom": 0}]}, "ground_state": {"method": "r²SCAN", "program": "dft", "energy_above_hull_meV_per_atom": 16}, "notes_on_the_results": {"notes": ["By their coarse meshes of k-points, the list's energies can be several meV off.", "The magnetic order is undecided, since the lowest states are too close to rank with confidence. One of them has a net moment of 1.7 μB per formula unit, and the values are for another. Spins are parallel out to 4.05 Å, and opposed in all of the Ce1–Ce2 pairs at 4.50 Å and in all of the Ce1–Ce1 pairs at 5.98 Å. The spins form alternating (012) layers, 1.6 Å apart.", "This is the lowest state found from 42 collinear starts. The list's distances and energies, per Ce, are from rougher runs with fewer k-points, on the structure relaxed from parallel spins. With the two compared states relaxed and with the full k-points, this state lies 1.5 meV per Ce below parallel spins. The order that is lowest in the list has no final run to set against this one, so the pattern of the opposed spins is in doubt. The list leaves out further states, from −7.1 up."]}}